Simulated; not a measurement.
{"formula": "Sr3La3Au4", "space_group": "Amm2", "property": "Mössbauer parameters", "of": {"nucleus": "197Au"}, "method": {"name": "r²SCAN", "program": "dft", "known_error": "Those of linear gold(I) were 11 to 38% too small, and those of square-planar gold(III) up to 1.9 mm/s off, most of all where the measured one is near zero."}, "notes": ["Spin–orbit coupling is left out, which can move the gradients at and beside Au. In our tests it moved some heavy elements' by next to nothing, and Bi's in Bi₂Se₃ by over half.", "The line was fitted to shifts from −1.47 to +2.45 mm/s, so one outside that range may be further off."], "values": {"sites": {"Au1": {"isomer_shift_mm_per_s": null, "quadrupole_splitting_mm_per_s": -1.79, "Vzz_1e21_V_per_m2": -15.5, "asymmetry": 0.75, "Vzz_axis": "along c (towards a neighbouring Au)"}, "Au2": {"isomer_shift_mm_per_s": null, "quadrupole_splitting_mm_per_s": -1.48, "Vzz_1e21_V_per_m2": -13.9, "asymmetry": 0.07, "Vzz_axis": "along c (towards a neighbouring Au)"}, "Au3": {"isomer_shift_mm_per_s": null, "quadrupole_splitting_mm_per_s": 0.65, "Vzz_1e21_V_per_m2": 5.58, "asymmetry": 0.78, "Vzz_axis": "along a"}}}, "structure": {"cell": {"a": 4.2, "b": 11.939, "c": 12.302}, "sites": [["Sr", "2a", 0, 0, 0], ["Sr", "4e", 0.5, 0.2486, 0.4094], ["La", "2a", 0, 0, 0.3055], ["La", "4d", 0, 0.154, 0.6592], ["Au", "2b", 0.5, 0, 0.522], ["Au", "2b", 0.5, 0, 0.7847], ["Au", "4e", 0.5, 0.1421, 0.1639]], "relaxed_in": "r²SCAN", "starting_structure": "a calculated one from the Alexandria database"}, "ground_state": {"method": "r²SCAN", "program": "dft", "energy_above_hull_meV_per_atom": 54, "magnetic_order": "none"}, "notes_on_the_results": {"notes": ["The parameters are for atoms at rest. Velocities are for the γ ray of 77.3 keV. The splitting has the sign of eQVzz, for the ground level's tabulated quadrupole moment Q of +547 mb (Stone, IAEA, INDC(NDS)-0833, 2021). A site's number counts its element's sites in the structure's order.", "At Au1 the isomer shift comes out as +6.81 mm/s.", "At Au2 the isomer shift comes out as +7.10 mm/s.", "At Au3 the isomer shift comes out as +7.18 mm/s.", "By Löwdin's projections in the DFT code, Au1's d orbitals hold 9.62 electrons, and dxy + dx²−y² − (dxz + dyz)/2 − dz² is 0.00, with z along the axis of Vzz; Au2's d orbitals hold 9.61 electrons, and dxy + dx²−y² − (dxz + dyz)/2 − dz² is −0.01, with z along the axis of Vzz; Au3's d orbitals hold 9.62 electrons, and dxy + dx²−y² − (dxz + dyz)/2 − dz² is 0.00, with z along the axis of Vzz. These counts move charge from anions to cations, so they compare only between sites with like neighbours, and to about 0.03 electron. A positive imbalance makes Vzz more positive, but uneven p orbitals, which aren't counted, often outweigh it.", "The isomer shift is against a source in Pt, from the density at the nucleus by a straight line that is fitted to the measured shifts of 12 sites. It misses those by nearly a fifth of their range, so the shift isn't given as a value."]}, "run_times": {"this_property": ["r²SCAN single point with electric field gradients (10 atoms, 1,300 k-points): 68 s on 16 vCPUs (Intel Xeon).", "r²SCAN single point with electric field gradients on a coarser k-mesh as a check (10 atoms, 640 k-points): 2.1 min on 4 vCPUs (Intel Xeon).", "r²SCAN single point (10 atoms, 288 k-points): 2.0 min on 4 vCPUs (Intel Xeon).", "Together these used 35 vCPU-minutes."]}}